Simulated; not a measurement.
{"series": "elimination from an adsorbed fragment, as the face changes (reaction: GeH₃* + H* → GeH₂* + H₂(g); crystal: Si; cover of the other sites: H)", "what_changes": "the face", "about": "These values are gathered from the members' own records, and the series may have further members that aren't given here. A pair of members is compared in the methods that have both. The methods disagree on it if two put it in opposite orders, each by more than any stated margin, and it's otherwise too close to tell if one is within that margin. Signs are counted likewise. A percentage is null where the mean size is within the margin. Agreement between methods doesn't show that they're right.", "quantities": [{"quantity": "the barrier from the lowest earlier minimum on the surface to the saddle, in eV", "methods_and_checks": [{"for": ["(001)-2×1 with rebonded SB steps, at two neighbouring rebonded atoms at a step's foot (Si–GeH₃ and Si–H)", "(110), at two bonded surface atoms (Si–GeH₃ and Si–H)"], "about": "Plane-wave PAW DFT on slabs in the DFT code, with no zero-point terms. A learned potential proposed the structures, r²SCAN+rVV10 converged them, and any other method is a single point on those. This sort of step hasn't been checked against measurements. Where 17 of our saddles' energies from the gas were set against experiments, mostly for small molecules on silicon and metals, r²SCAN+rVV10 was off by 0.38 eV on average (70% of their mean size), and too low in 16. On the same structures the error was 0.30 eV (55%) in rev-vdW-DF2, 0.28 eV (51%) in RPBE. RPBE has no dispersion term, so can put a state that dispersion binds, as it does a large adsorbed molecule, far too high. The methods' agreement is therefore also counted without it. A value “on a cluster” is a hybrid's on the slab, corrected to the named method on a cluster that is cut from it, and so isn't independent of that hybrid's."}, {"for": ["(001)-2×1 with unrebonded SB steps, at two neighbouring atoms of a step's edge (Si–GeH₃ and Si–H)", "(001)-2×1, at the two atoms of one dimer (Si–GeH₃ and Si–H)"], "about": "Plane-wave PAW DFT on slabs in the DFT code, with no zero-point terms. A learned potential proposed the structures, r²SCAN+rVV10 converged them, and any other method is a single point on those. This sort of step hasn't been checked against measurements. Where 17 of our saddles' energies from the gas were set against experiments, mostly for small molecules on silicon and metals, r²SCAN+rVV10 was off by 0.38 eV on average (70% of their mean size), and too low in 16. On the same structures the error was 0.30 eV (55%) in rev-vdW-DF2, 0.28 eV (51%) in RPBE. RPBE has no dispersion term, so can put a state that dispersion binds, as it does a large adsorbed molecule, far too high. The methods' agreement is therefore also counted without it."}], "members": [{"member": "(001)-2×1 with rebonded SB steps, at two neighbouring rebonded atoms at a step's foot (Si–GeH₃ and Si–H)", "r²SCAN+rVV10": 2.75, "CCSD(T) on a cluster": 3.07, "HSE06-D3(BJ)": 2.77, "rev-vdW-DF2": 2.56, "RPBE": 2.64, "ωB97M-V on a cluster": 3.04}, {"member": "(001)-2×1 with unrebonded SB steps, at two neighbouring atoms of a step's edge (Si–GeH₃ and Si–H)", "note": "Its own record lists a doubt.", "r²SCAN+rVV10": 2.29, "HSE06-D3(BJ)": 2.29, "rev-vdW-DF2": 2.16, "RPBE": 2.2}, {"member": "(001)-2×1, at the two atoms of one dimer (Si–GeH₃ and Si–H)", "note": "Its own record lists a doubt.", "r²SCAN+rVV10": 2.45, "HSE06-D3(BJ)": 2.47, "rev-vdW-DF2": 2.26, "RPBE": 2.29, "ωB97M-V": 2.82}, {"member": "(110), at two bonded surface atoms (Si–GeH₃ and Si–H)", "note": "Its own record lists a doubt.", "r²SCAN+rVV10": 2.39, "HSE06-D3(BJ)": 2.36, "rev-vdW-DF2": 2.1, "RPBE": 2.19, "ωB97M-V on a cluster": 2.69}], "agreement": {"margin": 0.03, "all methods but CCSD(T) on a cluster and RPBE and ωB97M-V on a cluster": {"on_each_member's_sign": {"agree": 4, "disagree": 0}, "on_each_pair's_order": {"agree": 5, "disagree": 1}}, "all methods": {"on_each_member's_sign": {"agree": 4, "disagree": 0}, "on_each_pair's_order": {"agree": 5, "disagree": 1}}, "HSE06-D3(BJ) against r²SCAN+rVV10": {"on_each_member's_sign": {"agree": 4, "disagree": 0}, "on_each_pair's_order": {"agree": 6, "disagree": 0}, "mean_difference": 0.0025, "mean_absolute_difference_as_percent_of_the_mean_size": 0.7, "mean_absolute_difference_in_changes_between_members_as_percent_of_their_mean_size": 11.8}, "rev-vdW-DF2 against r²SCAN+rVV10": {"on_each_member's_sign": {"agree": 4, "disagree": 0}, "on_each_pair's_order": {"agree": 5, "disagree": 1}, "mean_difference": -0.2, "mean_absolute_difference_as_percent_of_the_mean_size": 8.1, "mean_absolute_difference_in_changes_between_members_as_percent_of_their_mean_size": 33.3}, "RPBE against r²SCAN+rVV10": {"on_each_member's_sign": {"agree": 4, "disagree": 0}, "on_each_pair's_order": {"agree": 5, "disagree": 0, "too_close_to_tell": 1}, "mean_difference": -0.14, "mean_absolute_difference_as_percent_of_the_mean_size": 5.7, "mean_absolute_difference_in_changes_between_members_as_percent_of_their_mean_size": 26.4}, "ωB97M-V on a cluster against r²SCAN+rVV10": {"on_each_member's_sign": {"agree": 2, "disagree": 0}, "on_each_pair's_order": {"agree": 1, "disagree": 0}, "mean_difference": 0.295, "mean_absolute_difference_as_percent_of_the_mean_size": 11.5, "mean_absolute_difference_in_changes_between_members_as_percent_of_their_mean_size": 2.8}}}, {"quantity": "the largest rise on the whole way from the reactants to the products, any desorption included, in eV", "methods_and_checks": [{"for": ["(001)-2×1 with rebonded SB steps, at two neighbouring rebonded atoms at a step's foot (Si–GeH₃ and Si–H)", "(110), at two bonded surface atoms (Si–GeH₃ and Si–H)"], "about": "Plane-wave PAW DFT on slabs in the DFT code, with no zero-point terms. A learned potential proposed the structures, r²SCAN+rVV10 converged them, and any other method is a single point on those. This sort of step hasn't been checked against measurements. Where 17 of our saddles' energies from the gas were set against experiments, mostly for small molecules on silicon and metals, r²SCAN+rVV10 was off by 0.38 eV on average (70% of their mean size), and too low in 16. On the same structures the error was 0.30 eV (55%) in rev-vdW-DF2, 0.28 eV (51%) in RPBE. RPBE has no dispersion term, so can put a state that dispersion binds, as it does a large adsorbed molecule, far too high. The methods' agreement is therefore also counted without it. A value “on a cluster” is a hybrid's on the slab, corrected to the named method on a cluster that is cut from it, and so isn't independent of that hybrid's."}, {"for": ["(001)-2×1 with unrebonded SB steps, at two neighbouring atoms of a step's edge (Si–GeH₃ and Si–H)", "(001)-2×1, at the two atoms of one dimer (Si–GeH₃ and Si–H)"], "about": "Plane-wave PAW DFT on slabs in the DFT code, with no zero-point terms. A learned potential proposed the structures, r²SCAN+rVV10 converged them, and any other method is a single point on those. This sort of step hasn't been checked against measurements. Where 17 of our saddles' energies from the gas were set against experiments, mostly for small molecules on silicon and metals, r²SCAN+rVV10 was off by 0.38 eV on average (70% of their mean size), and too low in 16. On the same structures the error was 0.30 eV (55%) in rev-vdW-DF2, 0.28 eV (51%) in RPBE. RPBE has no dispersion term, so can put a state that dispersion binds, as it does a large adsorbed molecule, far too high. The methods' agreement is therefore also counted without it."}], "members": [{"member": "(001)-2×1 with rebonded SB steps, at two neighbouring rebonded atoms at a step's foot (Si–GeH₃ and Si–H)", "r²SCAN+rVV10": 2.75, "CCSD(T) on a cluster": 3.07, "HSE06-D3(BJ)": 2.77, "rev-vdW-DF2": 2.56, "RPBE": 2.64, "ωB97M-V on a cluster": 3.04}, {"member": "(001)-2×1 with unrebonded SB steps, at two neighbouring atoms of a step's edge (Si–GeH₃ and Si–H)", "note": "Its own record lists a doubt.", "r²SCAN+rVV10": 2.29, "HSE06-D3(BJ)": 2.29, "rev-vdW-DF2": 2.16, "RPBE": 2.2}, {"member": "(001)-2×1, at the two atoms of one dimer (Si–GeH₃ and Si–H)", "note": "Its own record lists a doubt.", "r²SCAN+rVV10": 2.45, "HSE06-D3(BJ)": 2.47, "rev-vdW-DF2": 2.33, "RPBE": 2.29, "ωB97M-V": 2.82}, {"member": "(110), at two bonded surface atoms (Si–GeH₃ and Si–H)", "note": "Its own record lists a doubt.", "r²SCAN+rVV10": 2.39, "HSE06-D3(BJ)": 2.41, "rev-vdW-DF2": 2.1, "RPBE": 2.19, "ωB97M-V on a cluster": 2.69}], "agreement": {"margin": 0.03, "all methods but CCSD(T) on a cluster and RPBE and ωB97M-V on a cluster": {"on_each_member's_sign": {"agree": 4, "disagree": 0}, "on_each_pair's_order": {"agree": 5, "disagree": 1}}, "all methods": {"on_each_member's_sign": {"agree": 4, "disagree": 0}, "on_each_pair's_order": {"agree": 5, "disagree": 1}}, "HSE06-D3(BJ) against r²SCAN+rVV10": {"on_each_member's_sign": {"agree": 4, "disagree": 0}, "on_each_pair's_order": {"agree": 6, "disagree": 0}, "mean_difference": 0.015, "mean_absolute_difference_as_percent_of_the_mean_size": 0.6, "mean_absolute_difference_in_changes_between_members_as_percent_of_their_mean_size": 4.2}, "rev-vdW-DF2 against r²SCAN+rVV10": {"on_each_member's_sign": {"agree": 4, "disagree": 0}, "on_each_pair's_order": {"agree": 5, "disagree": 1}, "mean_difference": -0.182, "mean_absolute_difference_as_percent_of_the_mean_size": 7.4, "mean_absolute_difference_in_changes_between_members_as_percent_of_their_mean_size": 39.6}, "RPBE against r²SCAN+rVV10": {"on_each_member's_sign": {"agree": 4, "disagree": 0}, "on_each_pair's_order": {"agree": 5, "disagree": 0, "too_close_to_tell": 1}, "mean_difference": -0.14, "mean_absolute_difference_as_percent_of_the_mean_size": 5.7, "mean_absolute_difference_in_changes_between_members_as_percent_of_their_mean_size": 26.4}, "ωB97M-V on a cluster against r²SCAN+rVV10": {"on_each_member's_sign": {"agree": 2, "disagree": 0}, "on_each_pair's_order": {"agree": 1, "disagree": 0}, "mean_difference": 0.295, "mean_absolute_difference_as_percent_of_the_mean_size": 11.5, "mean_absolute_difference_in_changes_between_members_as_percent_of_their_mean_size": 2.8}}}, {"quantity": "the reaction energy, in eV", "methods_and_checks": [{"for": ["(001)-2×1 with rebonded SB steps, at two neighbouring rebonded atoms at a step's foot (Si–GeH₃ and Si–H)", "(110), at two bonded surface atoms (Si–GeH₃ and Si–H)"], "about": "Plane-wave PAW DFT on slabs in the DFT code, with no zero-point terms. A learned potential proposed the structures, r²SCAN+rVV10 converged them, and any other method is a single point on those. This sort of step hasn't been checked against measurements. Where 17 of our saddles' energies from the gas were set against experiments, mostly for small molecules on silicon and metals, r²SCAN+rVV10 was off by 0.38 eV on average (70% of their mean size), and too low in 16. On the same structures the error was 0.30 eV (55%) in rev-vdW-DF2, 0.28 eV (51%) in RPBE. RPBE has no dispersion term, so can put a state that dispersion binds, as it does a large adsorbed molecule, far too high. The methods' agreement is therefore also counted without it. A value “on a cluster” is a hybrid's on the slab, corrected to the named method on a cluster that is cut from it, and so isn't independent of that hybrid's."}, {"for": ["(001)-2×1 with unrebonded SB steps, at two neighbouring atoms of a step's edge (Si–GeH₃ and Si–H)", "(001)-2×1, at the two atoms of one dimer (Si–GeH₃ and Si–H)"], "about": "Plane-wave PAW DFT on slabs in the DFT code, with no zero-point terms. A learned potential proposed the structures, r²SCAN+rVV10 converged them, and any other method is a single point on those. This sort of step hasn't been checked against measurements. Where 17 of our saddles' energies from the gas were set against experiments, mostly for small molecules on silicon and metals, r²SCAN+rVV10 was off by 0.38 eV on average (70% of their mean size), and too low in 16. On the same structures the error was 0.30 eV (55%) in rev-vdW-DF2, 0.28 eV (51%) in RPBE. RPBE has no dispersion term, so can put a state that dispersion binds, as it does a large adsorbed molecule, far too high. The methods' agreement is therefore also counted without it."}], "members": [{"member": "(001)-2×1 with rebonded SB steps, at two neighbouring rebonded atoms at a step's foot (Si–GeH₃ and Si–H)", "r²SCAN+rVV10": 1.1, "CCSD(T) on a cluster": 1.18, "HSE06-D3(BJ)": 1.12, "rev-vdW-DF2": 0.94, "RPBE": 0.87, "ωB97M-V on a cluster": 1.22}, {"member": "(001)-2×1 with unrebonded SB steps, at two neighbouring atoms of a step's edge (Si–GeH₃ and Si–H)", "note": "Its own record lists a doubt.", "r²SCAN+rVV10": 1.01, "HSE06-D3(BJ)": 1.03, "rev-vdW-DF2": 0.88, "RPBE": 0.78}, {"member": "(001)-2×1, at the two atoms of one dimer (Si–GeH₃ and Si–H)", "note": "Its own record lists a doubt.", "r²SCAN+rVV10": 1.27, "HSE06-D3(BJ)": 1.35, "rev-vdW-DF2": 1.19, "RPBE": 1.1, "ωB97M-V": 1.45}, {"member": "(110), at two bonded surface atoms (Si–GeH₃ and Si–H)", "note": "Its own record lists a doubt.", "r²SCAN+rVV10": 1.55, "HSE06-D3(BJ)": 1.63, "rev-vdW-DF2": 1.45, "RPBE": 1.29}], "agreement": {"margin": 0.03, "all methods but CCSD(T) on a cluster and RPBE and ωB97M-V on a cluster": {"on_each_member's_sign": {"agree": 4, "disagree": 0}, "on_each_pair's_order": {"agree": 6, "disagree": 0}}, "all methods": {"on_each_member's_sign": {"agree": 4, "disagree": 0}, "on_each_pair's_order": {"agree": 6, "disagree": 0}}, "HSE06-D3(BJ) against r²SCAN+rVV10": {"on_each_member's_sign": {"agree": 4, "disagree": 0}, "on_each_pair's_order": {"agree": 6, "disagree": 0}, "mean_difference": 0.05, "mean_absolute_difference_as_percent_of_the_mean_size": 4.1, "mean_absolute_difference_in_changes_between_members_as_percent_of_their_mean_size": 13.4}, "rev-vdW-DF2 against r²SCAN+rVV10": {"on_each_member's_sign": {"agree": 4, "disagree": 0}, "on_each_pair's_order": {"agree": 6, "disagree": 0}, "mean_difference": -0.118, "mean_absolute_difference_as_percent_of_the_mean_size": 9.5, "mean_absolute_difference_in_changes_between_members_as_percent_of_their_mean_size": 15.1}, "RPBE against r²SCAN+rVV10": {"on_each_member's_sign": {"agree": 4, "disagree": 0}, "on_each_pair's_order": {"agree": 6, "disagree": 0}, "mean_difference": -0.223, "mean_absolute_difference_as_percent_of_the_mean_size": 18.1, "mean_absolute_difference_in_changes_between_members_as_percent_of_their_mean_size": 15.1}}}]}